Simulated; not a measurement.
{"formula": "MgNb2Co3Sb3", "space_group": "Cc", "property": "refractive index and optical absorption", "method": {"name": "r²SCAN by independent particles, moved to HSE06's gap, without excitons, local fields, phonons or spin–orbit coupling", "program": "dft", "known_error": "In our tests on 54 crystals with direct gaps over 1.2 eV, it missed the refractive index measured below the gap by 3% on average, while Abbe numbers were about a quarter too high, and absorption near the edge was often only half the measured."}, "notes": ["If p, d or f levels of Sb form a band edge, spin–orbit coupling mixes them, which can brighten a weak or forbidden transition, though not one that parity forbids.", "The onsets share the error of HSE06's gap. In our tests on eight compounds of Cr, Fe, Co or Ni without moments, HSE06's gap was always wider than the measured one, by 0.5 to 2.3 eV, about as much as it lay above plain r²SCAN's.", "Coordinates of k are in the reciprocal axes of the conventional cell."], "caution": "The crystal's structure or ground state is in some doubt; see the notes after the results.", "structure": {"cell": {"a": 7.275, "b": 12.602, "c": 7.273, "beta": 109.48}, "sites": [["Mg", "4a", 0, 0.0851, 0], ["Nb", "4a", 0.0005, 0.251, 0.5056], ["Nb", "4a", 0.0061, 0.4167, 0.0054], ["Co", "4a", 0.364, 0.4067, 0.1144], ["Co", "4a", 0.3718, 0.2411, 0.6361], ["Co", "4a", 0.3947, 0.0834, 0.1361], ["Sb", "4a", 0.2441, 0.0792, 0.755], ["Sb", "4a", 0.2502, 0.2475, 0.2569], ["Sb", "4a", 0.2619, 0.4189, 0.7494]], "relaxed_in": "r²SCAN", "starting_structure": "a calculated one from the Open Quantum Materials Database"}, "values": {"refractive_index_at_long_wavelengths": 4.17, "electronic_permittivity": 17.4, "refractive_index_at_589_nm": 5.9, "refractive_index_at_589_nm_by_polarisation": {"nearly perpendicular to the ab plane": 5.78, "at 8° from a": 5.93, "along b": 6.0}, "birefringence_at_long_wavelengths": 0.019, "birefringence_at_589_nm": 0.214, "abbe_number": null, "onset_of_direct_absorption_at_1_per_μm_eV": 1.72, "onset_above_band_gap_eV": 0.23, "onset_of_direct_absorption_at_10_per_μm_eV": 2.01, "direct_absorption_at_589_nm_per_μm": 21, "efficiency_of_an_ideal_solar_cell_0.5_μm_thick_by_direct_absorption_percent": 24.4}, "ground_state": {"method": "r²SCAN", "program": "dft", "energy_above_hull_meV_per_atom": 0, "magnetic_order": "none"}, "notes_on_the_results": {"notes": ["Every transition is moved up by 0.36 eV, which makes the least direct gap 1.49 eV, as in HSE06. That is also its band gap.", "The transition across r²SCAN's least direct gap, at the zone-boundary point k = (0, 1, 0), is forbidden or nearly so: its Kane energy 2|p|²/m is under 0.01 eV. The first transition at that point whose mean Kane energy is 1 eV or more lies 1.49 eV higher.", "The polarisations' onsets lie close together: their spread, from where one reaches 1 per μm to where all do, is 0.03 eV.", "Up to 8 eV, the mean ε₂, smoothed by 0.1 eV, has a peak of 26 at 3.0 eV.", "Light of 589 nm lies above the direct gap, so the index there is the real part of a complex one, which we haven't tested and which can change fast with the wavelength. The mean index doesn't rise from 656 nm to 486, where it is 5.46 and 5.29, so it has no Abbe number.", "Sunlight (AM1.5G) offers 29.5 mA/cm² above the band gap of 1.49 eV, of which a film 500 nm thick on a mirror, with no reflection at its front, absorbs 22.4. With only the radiative loss of a perfect absorber with that gap, a film's efficiency would be 24.4%.", "The remaining notes are on the crystal's structure and ground state.", "Without spin–orbit coupling, a narrow gap in r²SCAN of a compound of Sb, Te, Hg or Tl can be too wide as well as too narrow."]}, "run_times": {"this_property": ["HSE06 single point with band energies (18 atoms, 60 k-points, bands at 6 k-points): 93 s on 16 vCPUs (AMD EPYC).", "r²SCAN single point with independent-particle optics (18 atoms, 4×4×4 k-mesh, 245 bands, k·p interpolation between the k-points): 5.3 min on 4 vCPUs (AMD EPYC).", "r²SCAN single point with independent-particle optics (18 atoms, 4×4×4 k-mesh, 1 k-point for the optics, 75 empty bands): 1.9 min on 4 vCPUs (AMD EPYC).", "Together these used 54 vCPU-minutes."]}}